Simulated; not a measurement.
{"formula": "MoSb2", "space_group": "C2/m", "property": "relaxed structure and formation energy", "method": {"name": "r²SCAN", "program": "dft", "known_error": "On compounds other than oxides and halides in our tests, it missed measured formation enthalpies by 0.06 eV per atom and volumes by 1.6% on average. Its competing phases and elements may have used one too. Put on one zero, their energies agreed within 0.13 meV per atom in nine of ten, but about one magnetic run in fifty ended in another state."}, "notes": ["A learned potential took the relaxation's first steps, and DFT finished it. No distortion of lower symmetry was looked for, except any that an order of spins or orbitals brings, so the crystal may be unstable against one.", "The values with spin–orbit coupling rest on a further run, with no atom moved. All the others leave it out.", "The hull is built from a list of measured and predicted phases of these elements, in the same method. Most of those were relaxed by a learned potential and then loosely by DFT, which in a few left the potential's cell as it was.", "In our tests the cohesive energies of 22 transition metals missed by 0.4 eV per atom on average, and a compound carries its elements' errors in proportion.", "The states at the Fermi level are averaged over about 0.1 eV.", "A label such as Sb1 counts that element's sites, in the structure's order.", "The formation energy is relative to bcc Mo and rhombohedral Sb."], "structure": {"cell": {"a": 10.039, "b": 3.579, "c": 8.274, "beta": 119.9}, "sites": [["Mo", "4i", 0.1511, 0, 0.198], ["Sb", "4i", 0.1512, 0, 0.5388], ["Sb", "4i", 0.4038, 0, 0.107]], "relaxed_in": "r²SCAN", "before_relaxation": {"source": "a calculated one, made by putting other elements into a structure from the Materials Project or the Crystallography Open Database and relaxing it with the learned potential PET-OMat", "space_group": "C2/m", "cell": {"a": 10.169, "b": 3.611, "c": 8.228, "beta": 120.55}, "sites": [["Mo", "4i", 0.1501, 0, 0.1915], ["Sb", "4i", 0.1523, 0, 0.5422], ["Sb", "4i", 0.4054, 0, 0.1122]]}}, "values": {"formation_energy_eV_per_atom": 0.006, "energy_above_hull_meV_per_atom": 6, "cohesive_energy_eV_per_atom": 3.57, "band_gap_eV": 0.0, "states_at_fermi_level_per_eV_per_atom": 0.32, "unenhanced_sommerfeld_coefficient_mJ_per_K2_per_mol_of_atoms": 0.76, "density_g_per_cm3": 8.75, "volume_Å3_per_atom": 21.47, "magnetic_order": "none", "formation_energy_with_spin_orbit_eV_per_atom": 0.009, "band_gap_with_spin_orbit_eV": 0.0, "states_at_fermi_level_with_spin_orbit_per_eV_per_atom": 0.32, "dimensions_of_bonding": 3, "is_polar": false, "nearest_neighbours_Å": {"Mo–Sb": 2.75}, "neighbours": {"Mo": "8 Sb at 2.75 to 2.98 Å and 1 Mo at 3.17 Å", "Sb1": "3 Mo (2 at 2.75 and 1 at 2.82 Å) and 3 Sb (1 at 2.77 and 2 at 2.97 Å)", "Sb2": "5 Mo (2 at 2.84, 2 at 2.91 and 1 at 2.98 Å) and 3 Sb (1 at 3.21 and 2 at 3.23 Å)"}, "lowest_mixture_of_other_formulas": [{"formula": "Sb", "share_of_atoms": 0.667}, {"formula": "Mo", "share_of_atoms": 0.333}], "energy_above_that_mixture_meV_per_atom": 6}, "notes_on_the_results": {"notes": ["Learned potentials relaxed some other structures of this formula and put them higher, and DFT didn't calculate them, so one may still be lower. The nearest are in space groups Cmc2_1 and I4/mcm, and are estimated to lie about 55 and 110 meV per atom higher.", "The relaxed crystal is itself among the listed phases, one built by analogy.", "No lower state came from starting with parallel or opposed spins."]}, "run_times": {"relaxation_and_ground_state": ["The learned potential PET-MAD, first guess at the structure, which DFT may not use (6 atoms): 10 s on 4 vCPUs (Intel Xeon).", "r²SCAN single point, 8 runs (6 atoms): from 8 s (81 k-points, spin-polarised) to 26 s (240 k-points, spin-polarised, light settings) on 4 vCPUs (AMD EPYC), summing to 2.0 min.", "r²SCAN single point, 4 runs (12 atoms, 120 k-points, spin-polarised, light settings): 5 to 10 s each on 16 vCPUs (AMD EPYC), summing to 31 s.", "r²SCAN relaxation (6 atoms, 300 k-points, 6 steps): 12 s on 16 vCPUs (AMD EPYC).", "r²SCAN single point with band energies (6 atoms, 384 k-points, bands at 482 k-points): 14 s on 16 vCPUs (AMD EPYC).", "r²SCAN single point with density of states (6 atoms, 180 k-points, 1,440-point k-mesh for the density of states): 6 s on 16 vCPUs (AMD EPYC).", "r²SCAN+SOC single point with density of states (6 atoms, 180 k-points, 1,440-point k-mesh for the density of states): 24 s on 16 vCPUs (AMD EPYC).", "Together these used 32 vCPU-minutes."]}}